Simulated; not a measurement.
{"formula": "LuF3", "space_group": "Pm-3m", "property": "orbital make-up of the electronic states", "method": {"name": "r²SCAN, with Löwdin's projections of the states", "program": "our DFT code", "known_error": "In our tests on 61 crystals, our DFT code and VASP agreed within 0.05 eV on a centre and 1 point on a share nine times in ten, but another choice of orbitals often changes a share by 10 to 60% of itself, and typically moves a centre by 0.1 eV, or by 0.3 for an early metal's d and 0.7 for a metal's p."}, "notes": ["Our DFT code projects the states on free atoms' orbitals, made orthogonal by Löwdin's method, and our own script averages over energy, so counts and shares are approximate.", "A shell's centre is the mean energy of the middle 80% of its filled states, over all its element's atoms, and its marks are the means around their 10% and 90% points. Its count includes its share of the bonds, so a formally empty shell has one too.", "What a shell has below the lowest energy that is counted, as in the 2s bands of N, O and F, is left out, so its count can be short.", "Energies are from the valence-band top, and states are counted down to −12 eV. A shell may have gaps between its marks, so its centre is a mean and needn't be a level. Weight in a distant band can pull a mark far out, and the centre too.", "The shares of the highest filled and the lowest empty state are means over any states that are degenerate with them. Those within 0.3 eV can differ, since a flatter band nearby can outweigh that state.", "The d shell of Lu is wide enough to take in part of the neighbours' states, so its weight in the filled states can be too high.", "r²SCAN puts Lu's filled 4f levels too high, so their centre is too shallow, and their share of the highest filled states can be too high.", "These states are calculated without spin–orbit coupling, which would split Lu 4f.", "The remaining notes are on the crystal's structure and ground state.", "r²SCAN puts Lu's filled 4f levels above fluorine's 2p band, so a fluoride's gap can be too narrow in r²SCAN. In our tests two Lu fluorides' gaps lay 1.2 to 1.3 eV under those with Y in place of Lu, against 0.2 to 0.3 in HSE06.", "The gap of a halide in r²SCAN is typically 25 to 35% too narrow, by our tests."], "caution": "Some of these results are doubtful; see the notes after them.", "values": {"filled_shells": {"Lu 5d": {"electrons_per_atom": 0.9, "centre_eV": -2.84, "lower_mark_eV": -3.8, "upper_mark_eV": -2.1}, "Lu 4f": {"electrons_per_atom": 14.0, "centre_eV": -0.48, "lower_mark_eV": -1.1, "upper_mark_eV": -0.2}, "F 2p": {"electrons_per_atom": 5.6, "centre_eV": -2.32, "lower_mark_eV": -3.5, "upper_mark_eV": -1.2}}, "shares_within_0.3_eV_of_the_valence_band_top_percent": {"Lu 4f": 82, "F 2p": 17, "the rest": 1}, "shares_within_0.3_eV_of_the_conduction_band_bottom_percent": {"F 2p": 1, "the rest": 99}, "shares_of_the_highest_filled_state_percent": {"Lu 4f": 75, "F 2p": 24, "the rest": 1}, "shares_of_the_lowest_empty_state_percent": {"the rest": 100}}, "structure": {"cell": {"a": 4.265}, "sites": [["Lu", "1a", 0, 0, 0], ["F", "3d", 0.5, 0, 0]], "relaxed_in": "r²SCAN", "starting_structure": "a calculated one from the Alexandria database"}, "ground_state": {"method": "r²SCAN", "program": "our DFT code", "energy_above_hull_meV_per_atom": 79, "magnetic_order": "none"}, "notes_on_the_results": {"notes": ["The rest of the states lies in shells that aren't named, such as most elements' outer s, or in no orbital, as between the atoms. At the conduction-band bottom it is so large that the named shells are a poor description. Most metals' empty p shells aren't projected on, so their neighbours' counts and shares take in part of that weight.", "The remaining notes are on the crystal's structure and ground state.", "The crystal lies 79 meV per atom above another structure of this formula, one built by analogy with a form of ErF₃, in space group Pnma."]}, "run_times": {"this_property": ["Our DFT code, r²SCAN single point with density of states (4 atoms, 6×6×6 k-mesh, 13×13×13 k-mesh for the density of states): 7 s on 4 vCPUs (Intel Xeon)."]}}